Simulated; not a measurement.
{"formula": "Hf2Co6B", "space_group": "Fm-3m", "property": "relaxed structure and formation energy", "method": {"name": "r²SCAN", "program": "dft", "known_error": "On magnetic metals in our tests, it missed measured formation enthalpies by 0.08 eV per atom and volumes by 2% on average. Its competing phases and elements may have used any of our builds. Put on one zero, their energies agreed within 0.13 meV per atom in nine of ten, but about one magnetic run in fifty ended in another state."}, "notes": ["A learned potential took the relaxation's first steps, and DFT finished it. No distortion of lower symmetry was looked for, except any that an order of spins or orbitals brings, so the crystal may be unstable against one.", "The values with spin–orbit coupling rest on a further run, with no atom moved and the spins started along c. All the others leave it out.", "The hull is built from a list of measured and predicted phases of these elements, in the same method. Most of those were relaxed by a learned potential and then loosely by DFT, which in a few left the potential's cell as it was.", "In our tests the cohesive energies of 22 transition metals missed by 0.4 eV per atom on average, and a compound carries its elements' errors in proportion.", "The states at the Fermi level are averaged over about 0.1 eV.", "The formation energy is relative to hcp Hf, ferromagnetic fcc Co (lower in r²SCAN than its usual form) and α-rhombohedral B.", "r²SCAN puts the magnetic metals Cr, Fe and Co too low in energy beside many of their compounds, so one that has been made can seem unstable, most of all where that element is among its competing phases. In our tests, the formation energies of CoSb, Co₂P, Zr₂Co, HfCo₂, FeGe, FeSi and Cr₃Si lay about 0.1 to 0.2 eV per atom above measured ones, but those of Pt's alloys with Cr or Fe (CrPt₃, FePt, FePt₃ and Fe₃Pt) lay about as far below.", "r²SCAN can give a metal moments that are too large, or that the real one lacks, and can choose the wrong order."], "caution": "Some of these results are doubtful; see the notes after them.", "values": {"formation_energy_eV_per_atom": -0.295, "energy_above_hull_meV_per_atom": 54, "cohesive_energy_eV_per_atom": 5.55, "band_gap_eV": 0.0, "states_at_fermi_level_per_eV_per_atom": 0.31, "unenhanced_sommerfeld_coefficient_mJ_per_K2_per_mol_of_atoms": 0.73, "density_g_per_cm3": 11.43, "volume_Å3_per_atom": 11.65, "magnetic_order": "ferromagnetic", "kind_of_order_is_decided_in_this_method": true, "net_moment_μB_per_formula_unit": 2.89, "formation_energy_with_spin_orbit_eV_per_atom": -0.3, "band_gap_with_spin_orbit_eV": 0.0, "states_at_fermi_level_with_spin_orbit_per_eV_per_atom": 0.31, "dimensions_of_bonding": 3, "is_polar": false, "nearest_neighbours_Å": {"Co–B": 1.95, "Hf–Co": 2.65}, "neighbours": {"Hf": "12 Co at 2.65 Å [cuboctahedron]", "Co": "1 B at 1.95 Å, 8 Co (4 at 2.54 and 4 at 2.76 Å) and 4 Hf at 2.65 Å", "B": "6 Co at 1.95 Å [BCo₆ octahedron]"}, "shortest_distances_of_other_pairs_Å": {"Hf–Hf": 3.74}, "lowest_mixture_of_other_formulas": [{"formula": "Hf6Co23", "space_group": "Fm-3m", "share_of_atoms": 0.806, "formation_energy_eV_per_atom": -0.211, "structure_is_from": "the Materials Project"}, {"formula": "HfB2", "space_group": "P6/mmm", "share_of_atoms": 0.167, "formation_energy_eV_per_atom": -1.07, "structure_is_from": "the Materials Project"}, {"formula": "Co", "share_of_atoms": 0.028}], "energy_above_that_mixture_meV_per_atom": 54}, "structure": {"cell": {"a": 7.485}, "sites": [["Hf", "8c", 0.25, 0.25, 0.25], ["Co", "24e", 0.2604, 0, 0], ["B", "4a", 0, 0, 0]], "relaxed_in": "r²SCAN", "before_relaxation": {"source": "a calculated one, made by putting other elements into a structure from the Materials Project or the Crystallography Open Database and relaxing it with the learned potential PET-OMat", "space_group": "Fm-3m", "cell": {"a": 7.517}, "sites": [["Hf", "8c", 0.25, 0.25, 0.25], ["Co", "24e", 0.2606, 0, 0], ["B", "4a", 0, 0, 0]]}}, "notes_on_the_results": {"notes": ["Learned potentials relaxed some other structures of this formula and put them higher, and DFT didn't calculate them, so one may still be lower. The nearest is in space group P4/mmm, and is estimated to lie about 45 meV per atom higher.", "The relaxed crystal is itself among the listed phases, one from OQMD."]}, "run_times": {"relaxation_and_ground_state": ["The learned potential PET-OMat, first guess at the structure, which DFT may not use (9 atoms): 8 s on 4 vCPUs (AMD EPYC).", "r²SCAN single point, 15 runs: from 5 s (9 atoms, 7×7×7 k-mesh, light settings) to 2.6 min (18 atoms, 490 k-points, spin-polarised) on 4 vCPUs, summing to 8.9 min.", "r²SCAN relaxation, 5 runs (spin-polarised): from 10 s (9 atoms, 7×7×7 k-mesh, 5 steps) to 3.8 min (18 atoms, 490 k-points, 4 steps) on 4 vCPUs (Intel Xeon), summing to 11 min.", "r²SCAN single point, 2 runs (spin-polarised, light settings): 82 s (18 atoms, 216 k-points) and 2.9 min (9 atoms, 7×7×7 k-mesh) on 4 vCPUs.", "r²SCAN single point (18 atoms, 216 k-points, spin-polarised, light settings): 1.9 min on 16 vCPUs (AMD EPYC).", "r²SCAN single point, with its SCF unconverged (18 atoms, 216 k-points, spin-polarised, light settings): 5.0 min on 4 vCPUs (Intel Xeon Platinum 8259CL).", "r²SCAN single point with band energies (9 atoms, 1,024 k-points, bands at 83 k-points, spin-polarised): 26 s on 4 vCPUs (Intel Xeon 6975P-C).", "r²SCAN single point with density of states (9 atoms, 6×6×6 k-mesh, 12×12×12 k-mesh for the density of states, spin-polarised): 12 s on 4 vCPUs (Intel Xeon 6975P-C).", "r²SCAN+SOC single point with density of states (9 atoms, 6×6×6 k-mesh, 12×12×12 k-mesh for the density of states): 89 s on 4 vCPUs (Intel Xeon 6975P-C).", "Together these used 2.6 vCPU-hours."]}}